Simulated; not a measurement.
{"material": "GaN with Sc on 50% of the cation sites, with the dopants filling whole columns along c, stress-free", "wanted": "its permittivity, stiffness and piezoelectric constants", "series": ["GaN with 24 Sc on cation sites, in a cell of 48 formula units, stress-free: the dopants' arrangement changes", "GaN with n Sc on cation sites, in a cell of 48 formula units, with the dopants filling whole columns along c, stress-free: the number n changes"], "method": "Plane-wave PAW DFT in our DFT code, at 0 K, in a neutral periodic cell of 48 formula units, Ga24Sc24N48, with a smooth cutoff centred at 570 eV (510 in HSE06). Structures were searched with the learned potential PET-MAD, and relaxed on the forces of r²SCAN+rVV10. The cell's a and c are relaxed, and it keeps its hexagonal shape. Values in r²SCAN, PBEsol, LDA and HSE06 are each relaxed again in that functional, on its own lattice. Gaps are between the last filled and the first empty level on four k-points that include Γ, after a search for lower electronic states. Optical permittivities and Born charges are by perturbation theory, on k-points that our DFT code refines. The ions' harmonic response, the stiffness and the Berry phases are by finite differences on a shifted 2×2×2 k-mesh, and in HSE06 on those four points.", "definitions": "Permittivities are relative and at fixed strain, stiffnesses are at fixed field, and piezoelectric constants are the proper ones. All are those of one domain, with no part from moving walls, hopping defects or a change of phase. Axis 3 is c, from a cation to the anion that it bonds along c, and the tensors are averaged about it. d33f = e33/C33 and e31f = e31 − e33·C13/C33 are a clamped film's, kt² = e33²/(e33² + ε₀·ε33·C33), and the sound speed is the longitudinal one at open circuit. The effective polar frequency is that at which one vibration with all the Born charges' strength would give the ions' part of the permittivity. The shifts are means along axis 3, for a field or a strain along it, and linearity is tested only there. Coordinations are Hoppe's effective ones.", "known_errors": ["Mean errors of r²SCAN+rVV10 against measurements at room temperature, with marks that were set beforehand: undoped wurtzites' stiffness, 5% on 15 values (mark 10%); undoped wurtzites' piezoelectric constants, 17% on 6 values (mark 20%); undoped wurtzites' static permittivity, 8% on 5 values (mark 15%); d33 in wurtzite alloys other than AlScN, 57% on 4 values (mark 30%), which misses; their gain in d33, 37% on 6 changes with doping (mark 50%); wurtzites' optical permittivity, 12% on 11 values (mark 10%) and 37% on 5 changes with doping (mark 50%), which misses.", "For GaN alone, the sizes were off by these amounts: static permittivity +0 to +1% (2 values); stiffness −2 to +5% (5 values); optical permittivity +1% (1 value).", "Most alloys' measured values are films' or resonators', and laboratories differ by up to about half, so that error may not all be the method's. Strained films, GaN's piezoelectric constants and hosts other than AlN, GaN and ZnO weren't checked against measurements.", "Against denser k-meshes, in three alloys, the semilocal permittivities, stiffnesses and e33 moved by 0.2% at most, and the shears' e by under 2%.", "In 8 polar cells VASP, along our DFT code's patterns of shifts, differed on average by 12.6% in the ions' part of ε33, 1.2% in e33 and 0.3% in C33.", "In 12 nitride alloys, the standard deviation between two or three quasi-random arrangements was 0 to 8% in e33, 1 to 12% in d33f and 0 to 5% in ε33."], "phases": {"wurtzite": {"static_permittivity_33": {"r²SCAN+rVV10": 14.43, "r²SCAN": 14.37, "PBEsol": 15.26, "LDA": 15.05, "HSE06": 13.81}, "static_permittivity_11": {"r²SCAN+rVV10": 11.11, "r²SCAN": 11.19, "PBEsol": 11.77, "LDA": 11.5, "HSE06": 10.72}, "optical_permittivity_33": {"r²SCAN+rVV10": 6.02, "r²SCAN": 5.99, "PBEsol": 6.58, "LDA": 6.54, "HSE06": 5.57}, "optical_permittivity_11": {"r²SCAN+rVV10": 5.89, "r²SCAN": 5.86, "PBEsol": 6.39, "LDA": 6.36, "HSE06": 5.45}, "e33_C_per_m2": {"r²SCAN+rVV10": 2.36, "r²SCAN": 2.2, "PBEsol": 2.35, "LDA": 2.54, "HSE06": 2.19}, "e31_C_per_m2": {"r²SCAN+rVV10": -0.6, "r²SCAN": -0.55, "PBEsol": -0.58, "LDA": -0.64, "HSE06": -0.55}, "e15_C_per_m2": {"r²SCAN+rVV10": -0.21, "r²SCAN": -0.19, "PBEsol": -0.21, "LDA": -0.23, "HSE06": -0.19}, "d33_pm_per_V": {"r²SCAN+rVV10": 28.6, "r²SCAN": 24.4, "PBEsol": 31.0, "LDA": 35.6, "HSE06": 23.4}, "d31_pm_per_V": {"r²SCAN+rVV10": -10.4, "r²SCAN": -8.9, "PBEsol": -11.2, "LDA": -12.8, "HSE06": -8.4}, "d15_pm_per_V": {"r²SCAN+rVV10": -2.6, "r²SCAN": -2.4, "PBEsol": -2.9, "LDA": -2.9, "HSE06": -2.4}, "d33f_pm_per_V": {"r²SCAN+rVV10": 13.31, "r²SCAN": 12.08, "PBEsol": 14.05, "LDA": 14.96, "HSE06": 11.78}, "e31f_C_per_m2": {"r²SCAN+rVV10": -2.34, "r²SCAN": -2.08, "PBEsol": -2.35, "LDA": -2.68, "HSE06": -2.05}, "thickness_coupling_kt2_percent": {"r²SCAN+rVV10": 19.7, "r²SCAN": 17.3, "PBEsol": 19.6, "LDA": 22.2, "HSE06": 17.4}, "C33_GPa": {"r²SCAN+rVV10": 177, "r²SCAN": 182, "PBEsol": 167, "LDA": 170, "HSE06": 186}, "C11_GPa": {"r²SCAN+rVV10": 268, "r²SCAN": 266, "PBEsol": 257, "LDA": 272, "HSE06": 273}, "C12_GPa": {"r²SCAN+rVV10": 150, "r²SCAN": 144, "PBEsol": 145, "LDA": 158, "HSE06": 145}, "C13_GPa": {"r²SCAN+rVV10": 131, "r²SCAN": 127, "PBEsol": 126, "LDA": 137, "HSE06": 127}, "C44_GPa": {"r²SCAN+rVV10": 80, "r²SCAN": 79, "PBEsol": 74, "LDA": 78, "HSE06": 82}, "sound_speed_along_c_km_per_s": {"r²SCAN+rVV10": 6.86, "r²SCAN": 6.88, "PBEsol": 6.65, "LDA": 6.72, "HSE06": 6.95}, "gap_eV": {"r²SCAN+rVV10": 3.18, "r²SCAN": 3.2, "PBEsol": 2.74, "LDA": 2.85, "HSE06": 3.98}, "lattice_constants_A": {"r²SCAN+rVV10": [3.377, 5.13], "r²SCAN": [3.38, 5.157], "PBEsol": [3.375, 5.121], "LDA": [3.348, 5.058], "HSE06": [3.376, 5.157]}, "what_explains_them_in_r²SCAN+rVV10": {"c_over_a": 1.519, "mean_u": 0.3967, "least_and_most_buckling_of_a_column_A": [0.43, 0.63], "volume_per_cation_site_A3": 25.33, "density_g_per_cm3": 4.678, "by_element": {"Ga": {"coordination": 4.0, "bond_A": 1.961, "bader_charge_e": 1.64, "born_charge_11_33_e": [2.78, 2.78], "shift_against_N_pm_per_MV_per_cm": 0.32, "shift_against_N_pm_per_percent_of_strain": 1.28}, "Sc": {"coordination": 4.0, "bond_A": 2.089, "bader_charge_e": 1.89, "born_charge_11_33_e": [3.07, 3.3], "shift_against_N_pm_per_MV_per_cm": 0.44, "shift_against_N_pm_per_percent_of_strain": 1.93}, "N": {"coordination": 3.9, "bond_A": 2.016, "bader_charge_e": -1.76, "born_charge_11_33_e": [-2.93, -3.04]}}, "largest_shear_stress_that_the_held_shape_leaves_GPa": 0.5, "effective_polar_frequency_11_33_per_cm": [537, 440], "ions'_part_of_the_permittivity_33": {"linear": 8.41, "between fields of ±1 MV/cm": 8.41}, "with_the_ions_clamped": {"e33_C_per_m2": -0.78, "C33_GPa": 315}, "ions'_part_of_e33_C_per_m2": {"linear": 3.14, "between strains of ±0.5%": 3.14}}}}, "changes": {"from": "GaN with Sc on 50% of the cation sites, stress-free", "the wurtzite phase's static permittivity along c": {"r²SCAN+rVV10": -1.17, "r²SCAN": -0.96, "PBEsol": -1.21, "LDA": -1.55, "HSE06": -0.88, "methods_agree_on_the_sign": "yes"}, "the wurtzite phase's e33, in C/m²": {"r²SCAN+rVV10": -0.39, "r²SCAN": -0.33, "PBEsol": -0.4, "LDA": -0.53, "HSE06": -0.31, "methods_agree_on_the_sign": "yes"}, "the wurtzite phase's d33 with its plane clamped, in pm/V": {"r²SCAN+rVV10": -5.09, "r²SCAN": -4.02, "PBEsol": -5.59, "LDA": -7.3, "HSE06": -3.79, "methods_agree_on_the_sign": "yes"}, "the wurtzite phase's thickness coupling kt², in %": {"r²SCAN+rVV10": -7.1, "r²SCAN": -5.8, "PBEsol": -7.4, "LDA": -9.6, "HSE06": -5.6, "methods_agree_on_the_sign": "yes"}, "the wurtzite phase's C33, in GPa": {"r²SCAN+rVV10": 27, "r²SCAN": 25, "PBEsol": 27, "LDA": 32, "HSE06": 25, "methods_agree_on_the_sign": "yes"}}, "r²SCAN+rVV10_structure_of_the_wurtzite_phase": {"cell_A": [[10.13, 0.0, 0.0], [0.0, 11.697, 0.0], [0.0, 0.0, 10.26]], "fractional_positions": {"Ga": "0.9992 0.0070 0.0028; 0.1560 0.2473 0.0027; 0.9946 0.1617 0.2528; 0.9992 0.0070 0.5028; 0.1560 0.2473 0.5027; 0.9946 0.1617 0.7528; 0.9958 0.4972 0.0027; 0.9987 0.6693 0.2525; 0.1580 0.9196 0.2533; 0.9958 0.4972 0.5027; 0.9987 0.6693 0.7525; 0.1580 0.9196 0.7533; 0.5032 0.7513 0.0030; 0.5026 0.9173 0.2529; 0.5032 0.7513 0.5030; 0.5026 0.9173 0.7529; 0.8375 0.2474 0.0029; 0.6747 0.1612 0.2525; 0.8375 0.2474 0.5029; 0.6747 0.1612 0.7525; 0.6711 0.5003 0.0031; 0.8405 0.9205 0.2533; 0.6711 0.5003 0.5031; 0.8405 0.9205 0.7533", "Sc": "0.1580 0.4155 0.2469; 0.1580 0.4155 0.7469; 0.1595 0.7535 0.9976; 0.1595 0.7535 0.4976; 0.3301 0.9955 0.9963; 0.5068 0.2475 0.9970; 0.3265 0.1643 0.2462; 0.5056 0.4151 0.2478; 0.3301 0.9955 0.4962; 0.5068 0.2474 0.4970; 0.3265 0.1643 0.7462; 0.5056 0.4151 0.7478; 0.3319 0.5006 0.9977; 0.3338 0.6755 0.2475; 0.3319 0.5006 0.4977; 0.3338 0.6755 0.7475; 0.6740 0.9988 0.9968; 0.8349 0.4125 0.2469; 0.6740 0.9988 0.4968; 0.8349 0.4125 0.7469; 0.8384 0.7504 0.9975; 0.6684 0.6707 0.2474; 0.8384 0.7504 0.4975; 0.6685 0.6707 0.7474", "N": "0.9994 0.0024 0.1931; 0.1497 0.2438 0.1927; 0.9972 0.1672 0.4429; 0.1555 0.4106 0.4536; 0.9994 0.0024 0.6931; 0.1497 0.2438 0.6927; 0.9972 0.1672 0.9429; 0.1555 0.4106 0.9536; 0.9958 0.5120 0.1921; 0.1560 0.7577 0.2036; 0.9999 0.6537 0.4417; 0.1527 0.9242 0.4427; 0.9958 0.5120 0.6921; 0.1560 0.7577 0.7036; 0.9999 0.6537 0.9417; 0.1527 0.9242 0.9427; 0.3309 0.9903 0.2043; 0.5095 0.2404 0.2038; 0.3238 0.1707 0.4542; 0.5093 0.4201 0.4548; 0.3309 0.9903 0.7043; 0.5095 0.2404 0.7038; 0.3238 0.1707 0.9542; 0.5093 0.4201 0.9548; 0.3321 0.5009 0.2047; 0.5031 0.7614 0.1920; 0.3383 0.6743 0.4545; 0.5040 0.9092 0.4425; 0.3321 0.5009 0.7047; 0.5031 0.7614 0.6920; 0.3383 0.6743 0.9545; 0.5040 0.9092 0.9425; 0.6700 0.9976 0.2045; 0.8345 0.2374 0.1922; 0.6809 0.1690 0.4420; 0.8335 0.4135 0.4545; 0.6700 0.9976 0.7045; 0.8345 0.2374 0.6922; 0.6809 0.1690 0.9420; 0.8335 0.4135 0.9545; 0.6710 0.5014 0.1933; 0.8420 0.7586 0.2035; 0.6630 0.6635 0.4543; 0.8476 0.9212 0.4428; 0.6710 0.5014 0.6933; 0.8420 0.7586 0.7035; 0.6630 0.6635 0.9543; 0.8476 0.9212 0.9428"}}, "run_times": ["one phase's search with PET-MAD, and its r²SCAN+rVV10 relaxations in our DFT code, 2 runs (96 atoms): 147 to 224 s each on 8 vCPUs (AMD EPYC).", "r²SCAN+rVV10 relaxations and responses to fields and strains, for 1 phase, in our DFT code (96 atoms): 123 s on one H200.", "the phases relaxed again in r²SCAN, in our DFT code, with steps from PET-MAD (96 atoms): 73 s on 8 vCPUs (AMD EPYC).", "r²SCAN relaxations and responses to fields and strains, for 1 phase, in our DFT code (96 atoms): 71 s on one H200.", "the phases relaxed again in PBEsol, in our DFT code, with steps from PET-MAD (96 atoms): 53 s on 8 vCPUs (AMD EPYC).", "PBEsol relaxations and responses to fields and strains, for 1 phase, in our DFT code (96 atoms): 63 s on one H200.", "the phases relaxed again in LDA, in our DFT code, with steps from PET-MAD (96 atoms): 57 s on 8 vCPUs (AMD EPYC).", "LDA relaxations and responses to fields and strains, for 1 phase, in our DFT code (96 atoms): 63 s on one H200.", "HSE06 relaxations and responses to fields and strains, for 1 phase, in our DFT code (96 atoms): 200 s on one H200."]}